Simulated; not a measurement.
{"formula": "Y8CuAl2", "space_group": "C2/m", "property": "magnetic moments under pressure", "method": {"name": "r²SCAN, from cells of slightly less and more volume with the shape and atoms relaxed, at 0 K", "program": "dft", "known_error": "In our tests of r²SCAN on three strongly magnetic metals, the net moment's fall with pressure was within 12% of the measured one in two of them, but three times too small in YFe₂, and in 29 crystals whose d ln m/d ln V was 1 or more, another meta-GGA found no magnetic order in half, and typically differed by a factor of two in the rest."}, "caution": "The crystal's structure or ground state is in some doubt; see the notes after the results.", "values": {"log_moment_slope_with_log_volume": 7.56, "hydrostatic_bulk_modulus_GPa": 47.8}, "structure": {"cell": {"a": 18.598, "b": 5.039, "c": 6.688, "beta": 104.88}, "sites": [["Y", "4i", 0.0921, 0, 0.4564], ["Y", "4i", 0.1526, 0, 0.9729], ["Y", "4i", 0.2905, 0, 0.6943], ["Y", "4i", 0.4786, 0, 0.2172], ["Cu", "2a", 0, 0, 0], ["Al", "4i", 0.315, 0, 0.2557]], "relaxed_in": "r²SCAN", "starting_structure": "a calculated one from the Alexandria database"}, "ground_state": {"method": "r²SCAN", "program": "dft", "energy_above_hull_meV_per_atom": 54, "magnetic_order": "ferromagnetic", "kind_of_order_is_decided_in_this_method": false}, "notes_on_the_results": {"notes": ["With 2% less and more volume (steps of 0.02 in ln V), and the shape and atoms relaxed, in the same magnetic order, the pressure changes by +0.98 and −0.93 GPa, which is a bulk modulus of 47.8 GPa. Each 1% of volume changes a by 0.42%, b by 0.18% and c by 0.35%, and the angles too.", "The integral of the spin density's size, which is 0.14 μB per atom, changes by −17.83% when squeezed and by +12.42% when stretched, so d ln m/d ln V is 7.56. The net moment changes by −0.232 and +0.152 μB per formula unit.", "The remaining notes are on the crystal's structure and ground state.", "The magnetic order is undecided, since the lowest states are too close to rank with confidence. DFT often gives a metal weak moments that the real one lacks, so this one's may not be real."]}, "run_times": {"this_property": ["r²SCAN relaxation in a fixed cell, 9 runs (11 atoms, 320 k-points, spin-polarised): from 51 s to 3.1 min (both of those: 3 steps) on 16 vCPUs, summing to 14 min."]}}